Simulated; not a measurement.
{"formula": "Y2Mg3Zn2", "space_group": "C2/m", "property": "electric field gradients and quadrupole couplings", "method": {"name": "r²SCAN", "program": "dft", "known_error": "In our tests on 74 crystals, 83 quadrupole couplings of various elements lay typically 10% from the measured ones, and within 25% four times in five, though small ones can be far off."}, "notes": ["The gradients are for atoms at rest. Vzz is the tensor's principal value of largest size. A coupling is the size of eQVzz/h, for the isotope's tabulated quadrupole moment Q (Stone, IAEA, INDC(NDS)-0833, 2021). A site's number counts its element's sites in the structure's order."], "caution": "Some of these results are doubtful; see the notes after them.", "structure": {"cell": {"a": 10.522, "b": 4.404, "c": 7.069, "beta": 99.7}, "sites": [["Y", "4i", 0.3722, 0, 0.643], ["Mg", "2a", 0, 0, 0], ["Mg", "4i", 0.3156, 0, 0.1382], ["Zn", "4i", 0.0862, 0, 0.648]], "relaxed_in": "r²SCAN", "starting_structure": "a calculated one from the Alexandria database"}, "values": {"sites": {"Y": {"Vzz_1e21_V_per_m2": 2.15, "asymmetry": 0.21}, "Mg1": {"Vzz_1e21_V_per_m2": -1.09, "asymmetry": 0.45, "isotope": "25Mg", "quadrupole_coupling_size_MHz": 5.25, "highest_NQR_line_MHz": 1.52}, "Mg2": {"Vzz_1e21_V_per_m2": 0.6, "asymmetry": 0.33, "isotope": "25Mg", "quadrupole_coupling_size_MHz": 2.91, "highest_NQR_line_MHz": 0.855}, "Zn": {"Vzz_1e21_V_per_m2": 2.5, "asymmetry": 0.44, "Vzz_axis": "towards a neighbouring Zn", "isotope": "67Zn", "quadrupole_coupling_size_MHz": 7.38, "highest_NQR_line_MHz": 2.14}}}, "ground_state": {"method": "r²SCAN", "program": "dft", "energy_above_hull_meV_per_atom": 57, "magnetic_order": "none"}, "notes_on_the_results": {"notes": ["At Y, Mg1 and Mg2, a coarser mesh of k-points may change the gradient by up to a quarter, or by 0.04 × 10²¹ V/m² where it is small."]}, "run_times": {"this_property": ["r²SCAN single point with electric field gradients, 2 runs (7 atoms): 14 s (1,296 k-points) and 28 s (2,916 k-points) on 16 vCPUs (AMD EPYC)."]}}